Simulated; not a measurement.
{"what": "Modifying a surface, as before an etch: added HCl, on a rearranged form of amorphous Al₂O₃ with OH", "coverage": "4 HCl molecules in the cell, which is 3.6 per nm²", "series": "The coverage changes, through 1, 2, 4, 6 and 8 in the cell.", "method": "Plane-wave PAW DFT in our DFT code, with a smooth cutoff centred on 570 eV, a Γ-centred 2×2 mesh, a dipole correction, and Gaussian smearing of 0.02 eV, extrapolated to zero. Slabs and gases were relaxed in r²SCAN+rVV10. RPBE, rev-vdW-DF2 and HSE06 are single points on the r²SCAN+rVV10 structures and lattice, and of those only rev-vdW-DF2 has dispersion. The cell keeps the untreated lattice, so a modified layer can be strained. Energies have no zero-point, thermal or spin–orbit terms, and none is a barrier. Each slab's energy had a search for lower electronic states, spin-polarised ones included (a lighter one in HSE06). Each gas is the lowest of a few shapes, in each functional's own lowest spin, which needn't be the measured ground state.", "starting_surface": "Al₃₆H₁₄O₆₁, over 110.9 Å². The slab was cut from a glass that the learned potential PET-MAD-S 1.6 quenched from the melt, and that r²SCAN+rVV10 relaxed to zero stress. Its lower part is held, and carries three split water molecules. That potential placed the water, and annealed the slab, and r²SCAN+rVV10 then chose among several forms. This is one patch of 1.1 nm² of one glass, whose sites differ from each other and from other patches'. All that, and any count in its name, describes the surface as it was first made. A further search with nothing added, on learned potentials and then in DFT, found a rearranged form, which is the start here. Its energy against the first, in eV a cell, is -0.96 in r²SCAN+rVV10, -0.97 in RPBE and -1.06 in rev-vdW-DF2. Back bonds broken: 7 Al–O. New ones: 8 Al–O. It has 2 fewer OH and 1 more H₂O. Some H has gone into the slab, down to 3.5 Å under the first form's top cation. Atoms other than H, N, O, S and halogens that lie over 1.2 Å from the first places that they best match: 1 Al (up to 1.3 Å). A real surface needn't have this form.", "search": "Basin hopping with short anneals, on the learned potentials PET-MAD-XS and PET-MAD-S (1.6), which have no spin, tried 6,779 structures, with the added atoms on the surface, in its bonds and beneath it. From the lowest, 200 more were tried on another learned potential. The lowest from a search that began on the surface as it was first made was a start and a candidate too. The lowest structures with other added elements were also tried here, first on a learned potential. The surface's own atoms could move, but none was added or lost. A structure didn't count if a molecule had come off (but for a hydride that hydrogen bonds hold), if two like added atoms had bonded, if one lay among the held atoms, or if it stood over 6 Å above the starting top. DFT calculated 21 of them and relaxed 14, with PET-MAD-S choosing the optimiser's steps. The lowest in this cell needn't be the real surface's form, nor one that it can reach.", "known_errors": "This surface's values haven't been checked against measurements. On elemental metals, r²SCAN+rVV10 overbound 14 measured adatoms by a mean 12% of their bonds (0.41 eV), and RPBE erred by 5%. Against nine measured enthalpies of reactions among main-group gases, the bare electronic energies were off by a mean 2% (0.16 eV) in r²SCAN+rVV10, 8% in RPBE, 5% in rev-vdW-DF2 and 2% in HSE06. Against four of tungsten's fluorides, which also lack spin–orbit coupling, r²SCAN+rVV10 overbound by a mean 7% (0.9 eV). Removal energies haven't been checked against measurements, and aren't etch rates. They can jump by several eV between coverages, with how well the hole heals. Of about 1,600 whose remaining atoms another calculation also reached, a fifth were over 10% lower with the rest in its lowest known form. RPBE's removal energies can be far below the others'. In one test each on Si, TiN and HfO₂, relaxing the slabs in RPBE at its own volume raised them by 1, 5 and 19% (up to 0.65 eV), which closed under a fifth of that difference. A second search, twice as hard and from another seed, ended over 0.05 eV a cell above or below the first in 3 of 78 plain overlayers, and in 33 of 76 rebuilt layers. Those 33 differed by a median 3% of the mean reaction energy (0.04 eV), and four by over 10%. On the same structures and one k-point, VASP differed from our DFT code by a mean 0.7% in both 173 reaction energies (0.01 eV) and 100 removal energies (0.03 eV). Lower structures can still have been missed. A rebuilt layer's shift of levels depends on the structure that its search ended in, which all the methods share. In 76 such layers a second search moved it by a mean 22% (0.24 eV) in r²SCAN+rVV10, and by up to 2 eV, with a change of sign. It moved 78 plain overlayers' shifts by a mean 4%, and seven of those by 0.05 to 0.5 eV.", "lowest_structure_in_r²SCAN+rVV10": "Back bonds broken in the cell: 3. Added atoms that lie beneath a neighbour, other than H on N, O or a halogen: 0. Atoms other than H, N, O, S and halogens that lie over 1.2 Å from the starting places that they best match: 1 Al (up to 1.2 Å). Still whole: 0 of the 4 HCl. New bonds to the starting surface's terminal groups aren't counted, though those can take part. Formed, and still on the surface: 1 H₂O (1 bonded to an atom of the surface).", "reaction_energies_eV (negative is downhill)": [{"reaction": "HCl(g) → HCl(surface, split or whole)", "mean_from_the_starting_surface": {"r²SCAN+rVV10": -1.24, "RPBE": -0.62, "rev-vdW-DF2": -1.07, "HSE06": -0.99}, "methods_on_its_sign": "they agree", "mean_from_2_to_4_in_the_cell": {"r²SCAN+rVV10": -1.09, "RPBE": -0.45, "rev-vdW-DF2": -0.95, "HSE06": -0.81}}], "taking_off_an_atom": {"about": "The energy to take one atom of the surface into the gas, alone or with ligands from within 5 Å. PET-MAD-S ranked up to 12 unlike atoms that have enough within that reach, mostly with only their own and the nearest others, and DFT relaxed what the easiest of those left behind. That had no further search, so each value is an upper bound on its reaction's energy in this cell. A lone atom was taken from a modified site. Bonds and moves are net changes, since a like atom can drop into the hole. Only these products were tried.", "from_this_surface": [{"leaves_as": "AlCl₃(g)", "its_unpaired_electrons_in_r²SCAN+rVV10": 0, "energy_eV": {"r²SCAN+rVV10": 3.48, "RPBE": 1.63, "rev-vdW-DF2": 3.05, "HSE06": 2.62}, "methods_on_the_sign": "they agree", "bonds_cut": {"Al–O": 4, "Al–Cl": 1}, "its_ligands": "It had 1 of its 3 ligands, and took 2 from other atoms.", "atoms_tried": 3, "largest_move_of_the_rest_Å": 2.31}, {"leaves_as": "H₂O(g)", "its_unpaired_electrons_in_r²SCAN+rVV10": 0, "energy_eV": {"r²SCAN+rVV10": 1.25, "RPBE": 0.59, "rev-vdW-DF2": 1.11, "HSE06": 0.94}, "methods_on_the_sign": "they agree", "bonds_cut": {"Al–O": 1}, "its_ligands": "It had 2 of its 2 ligands already.", "atoms_tried": 12, "largest_move_of_the_rest_Å": 0.89}]}, "the_modified_layer": {"about": "All in r²SCAN+rVV10, as means over each group. For the surface's own atoms, two numbers are the values before and after the modification. Bonds are judged by distance. A back bond joins two of the starting surface's atoms, other than H and terminal groups, and counts as broken once it's 25% longer or another atom has gone into it. ICOHP (more negative for a stronger covalent bond, and not a bond energy) and the bond order ICOBI come from our DFT code's own, still provisional projection, and compare only between bonds of the same elements. Bader's charges are left out where their basins are in doubt. Löwdin's depend on the projection, and show only trends.", "added_atoms": [{"atoms": "3 Cl, bonded to 1 Al", "height_over_those_Å": 1.7, "Bader_charge_e": -0.82, "Löwdin_charge_e": -0.35, "Cl–Al": {"length_Å": 2.197, "range_Å": [2.15, 2.28], "ICOHP_eV": -6.47, "ICOBI": 0.73}}, {"atoms": "1 Cl, held by hydrogen bonds alone", "Bader_charge_e": -0.72, "Löwdin_charge_e": -0.52}, {"atoms": "4 H, bonded to 1 O", "height_over_those_Å": 0.61, "Bader_charge_e": 0.62, "Löwdin_charge_e": 0.4, "H–O": {"length_Å": 0.979, "range_Å": [0.97, 1.02], "ICOHP_eV": -9.03, "ICOBI": 0.74}}], "lowest_and_highest_added_atom_over_the_starting_top_Å": [-4.72, -0.0], "mean_distance_to_the_nearest_like_added_atom_Å": {"H": 3.81, "Cl": 4.73}, "the_surface's_atoms": [{"atoms": "3 Al, bonded to 1 Cl of the added atoms", "rise_Å": 0.61, "Bader_charge_e": [2.58, 2.57], "change_of_Löwdin_charge_e": -0.13, "back_bonds_an_atom": {"before": 3.7, "kept": 2.7, "broken": 1.0}, "kept_back_bonds": {"to": "O", "length_Å": [1.838, 1.831], "ICOHP_eV": [-5.38, -5.34], "ICOBI": [0.506, 0.494]}}, {"atoms": "4 O, bonded to 1 H of the added atoms", "rise_Å": 0.08, "Bader_charge_e": [-1.64, -1.46], "change_of_Löwdin_charge_e": 0.15, "back_bonds_an_atom": {"before": 2.2, "kept": 1.5, "broken": 0.8}, "kept_back_bonds": {"to": "Al", "length_Å": [1.881, 1.858], "ICOHP_eV": [-5.3, -5.18], "ICOBI": [0.482, 0.441]}}], "broken_back_bonds_in_the_cell": 3, "held_by_hydrogen_bonds_alone": {"Cl⁻": 1}}, "levels_eV": {"about": "The edges are the highest filled and lowest empty levels on the mesh, from the vacuum over the top face. The whole slab's are often states of its untreated back, so the upper half's take only levels with a third or more of their weight above about the starting slab's middle, and can jump by 1 eV or more as a level crosses that share. They are a thin slab's, which may be surface states, and aren't the bulk's ionisation energy or electron affinity.", "edges": {"r²SCAN+rVV10": {"before": {"whole_slab": [-5.89, -1.68], "upper_half": [-5.89, -1.68]}, "after": {"whole_slab": [-8.01, -3.34], "upper_half": [-8.04, -2.57]}}, "HSE06": {"before": {"whole_slab": [-6.72, -1.47], "upper_half": [-6.72, -1.47]}, "after": {"whole_slab": [-8.69, -3.14], "upper_half": [-8.69, -2.47]}}}, "rise_of_the_vacuum_level_over_the_held_atoms'_potential": {"r²SCAN+rVV10": 1.93, "RPBE": 1.91, "rev-vdW-DF2": 1.83, "HSE06": 1.97}}, "other_structures": {"others_that_r²SCAN+rVV10_relaxed_to_within_0.01_to_0.2_eV_a_cell": 4, "some_with_other_sites_or_bonds (which needn't be the next lowest)": [{"r²SCAN+rVV10_energy_above_this_one_eV_a_cell": 2.19, "added_atoms": "3 Cl held by hydrogen bonds alone; 3 H bonded to 1 O; 1 Cl bonded to 1 H; 1 H bonded to 1 Cl. Broken bonds of the surface's own: 0."}]}, "structure": {"about": "Relaxed in r²SCAN+rVV10, in Cartesian Å, and without its 35 deepest atoms.", "cell": [[10.363, 0.0, 0.0], [-0.074, 10.699, 0.0], [0.0, 0.0, 31.0]], "added": ["Cl 0.16 9.33 13.68", "Cl -0.01 2.98 13.66", "Cl 5.48 0.24 13.63", "H 8.61 9.20 13.46", "Cl 4.83 5.87 13.45", "H 3.22 3.92 12.05", "H 0.05 10.02 10.81", "H 5.95 5.19 8.96"], "others": ["H 7.04 8.87 13.70", "O 7.68 9.17 13.04", "H 9.58 0.25 12.95", "H 8.97 4.79 12.76", "O 8.87 0.74 12.47", "H 1.18 1.96 12.44", "H 8.49 7.60 12.27", "Al 7.15 0.22 12.26", "O 8.29 4.36 12.22", "Al 8.77 2.56 12.07", "H 0.63 8.40 12.03", "H 2.03 0.73 11.84", "O 8.83 6.83 11.80", "O 7.08 1.99 11.75", "O 1.58 1.57 11.62", "Al 4.93 5.99 11.31", "Al 7.58 5.63 11.11", "O 3.27 4.06 11.09", "O 3.41 9.76 11.08", "O 0.85 8.18 11.08", "O 6.35 7.04 10.91", "O 6.03 4.59 10.90", "O 3.32 6.69 10.89", "O 6.33 10.02 10.79", "Al 2.61 8.32 10.68", "O 0.56 5.54 10.65", "O 4.59 1.77 10.63", "Al 6.07 2.82 10.59", "O 9.59 2.74 10.49", "Al 4.78 0.02 10.47", "Al 9.86 7.09 10.28", "Al 2.24 5.30 10.28", "O 10.17 10.61 10.09", "Al 6.84 8.45 9.98", "Al 3.09 2.55 9.86", "Al 0.53 1.62 9.78", "O 8.58 8.51 9.72", "Al 10.14 4.26 9.68", "O 8.61 5.60 9.61", "O 1.43 3.33 9.48", "O 2.24 1.03 9.32", "O 6.82 2.66 9.04", "O 2.42 8.60 8.90", "Al 9.11 9.95 8.77", "O 4.16 3.38 8.65", "O 5.28 5.79 8.62", "O 4.54 10.50 8.61", "O 2.52 5.70 8.58", "O 0.06 7.06 8.52", "Al 2.74 10.31 8.50", "H 5.03 2.96 8.49", "O 7.60 0.04 8.30", "O 6.21 8.35 8.25", "O 9.77 1.33 8.23", "Al 7.97 1.81 8.08", "Al 1.75 7.19 8.05", "O 10.00 4.47 7.87", "Al 8.96 5.98 7.77", "Al 6.01 10.05 7.68", "Al 4.01 4.95 7.60", "O 9.97 9.60 7.25", "Al 5.88 6.84 7.18", "O 7.27 5.50 7.12", "O 1.94 10.63 6.96", "Al 0.95 4.02 6.78", "Al 0.23 0.58 6.74", "O 4.10 6.63 6.67", "O 2.73 4.05 6.62", "O 7.60 2.53 6.50", "O 9.01 7.10 6.36", "O 1.59 7.61 6.33", "O 0.80 2.33 6.24", "O 5.13 4.17 6.17", "Al 10.31 8.27 6.16", "Al 6.88 4.15 6.11", "O 5.97 10.43 5.97"]}, "run_times": ["r²SCAN+rVV10 relaxation of the starting surface in our DFT code, with other functionals' single points, 2 runs (111 atoms): 386 to 789 s each on 16 vCPUs (AMD EPYC, Intel Xeon).", "r²SCAN+rVV10 relaxations of a gas in our DFT code, with other functionals' single points, 3 runs (2 to 4 atoms): 64 to 800 s each on 8 vCPUs (AMD EPYC).", "r²SCAN+rVV10 relaxations with the treatment undone, in our DFT code (111 atoms): 114 s on 16 vCPUs (AMD EPYC).", "HSE06 single points in our DFT code, from r²SCAN+rVV10's states, 2 runs (111 to 119 atoms): 566 to 1,315 s each on 32 vCPUs (AMD EPYC, Intel Xeon).", "basin hopping on the learned potentials PET-MAD-XS and PET-MAD-S (1.6), 2 runs (119 atoms): 2,213 to 2,765 s each on 16 vCPUs (AMD EPYC).", "random changes to structures, with no calculation: 9 s on 4 vCPUs (Intel Xeon).", "relaxations with a learned potential, and not DFT, 3 runs (119 atoms): 2 to 28 s each on one shared H100.", "r²SCAN+rVV10 relaxations of a coverage's candidates in our DFT code, with other functionals' single points (119 atoms): 1,360 s on 16 vCPUs (AMD EPYC).", "r²SCAN+rVV10 relaxations of the surfaces that products leave behind, in our DFT code, with other functionals' single points (115 atoms): 1,338 s on 16 vCPUs (Intel Xeon)."]}